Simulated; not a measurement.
{"formula": "Mg2B24C", "space_group": "P-4n2", "property": "point defect", "of": {"defect": "N on C's site"}, "method": {"name": "HSE06 supercell at one k-point, with the atoms held where r²SCAN left them after a search in PBEsol, and corrected for its size", "program": "VASP 6.6.1, with our DFT code for the band gap and the permittivities, and pydefect 0.10.1 for the correction", "known_error": "Twenty donors' levels were 0.13 eV from measured ones on average, but the eight deeper than 0.1 eV were 0.3 off and the worst 1.2."}, "notes": ["Charges from +1 to −1 were calculated, in a supercell of 108 atoms whose images lie 10.2 Å apart. There, at one mean-value k-point, away from Γ, VASP relaxed eight defect structures with PBEsol, and then, with r²SCAN, the best at each charge that the defect held. A relaxation stops, often at its first step in the second functional, once it is predicted to gain under 4 meV more in the first or 8 meV in the second, and that gain is counted. One that runs out of steps may have up to 50 meV left. The size correction (after Kumagai and Oba) uses a static permittivity of 10.2.", "Only the nearest neighbours are listed, so longer bonds may be left out.", "The remaining notes are on the crystal's structure and ground state.", "The gap in r²SCAN is typically 20 to 30% too narrow, by our tests."], "caution": "Some of these results are doubtful; see the notes after them.", "structure": {"cell": {"a": 8.947, "c": 5.077}, "sites": [["Mg", "2a", 0, 0, 0], ["Mg", "2c", 0, 0.5, 0.25], ["B", "8i", 0.0778, 0.2407, 0.9153], ["B", "8i", 0.0797, 0.3252, 0.5985], ["B", "8i", 0.0926, 0.7692, 0.0874], ["B", "8i", 0.0985, 0.6938, 0.4164], ["B", "8i", 0.116, 0.1283, 0.6245], ["B", "8i", 0.2354, 0.2514, 0.4149], ["C", "2b", 0, 0, 0.5]], "relaxed_in": "r²SCAN", "starting_structure": "a calculated one from the Materials Project"}, "values": {"host_band_gap_eV": 3.39, "stable_charges": [1, 0], "transition_levels": [{"charges": "+1/0", "above_valence_band_eV": 3.33, "below_conduction_band_eV": 0.06, "kind": "shallow donor"}]}, "ground_state": {"method": "r²SCAN", "program": "our DFT code", "energy_above_hull_meV_per_atom": 0, "magnetic_order": "none"}, "notes_on_the_results": {"notes": ["VASP then ran HSE06 on four of the defect's structures and on the perfect cell, with the atoms held. Those are the states that were stable in r²SCAN or might become so, and the hybrid hasn't tested any other charge. The valence-band top is the perfect cell's highest level, moved by r²SCAN's step from its k-point to the true top, and the gap of 3.4 eV is HSE06's by our DFT code.", "As the Fermi level rises through the gap, the defect's charge goes from +1 to 0. (+1/0) is shallow: no deeper state of its electron was found, and a hydrogen-like model with a calculated band mass of 0.42 free-electron masses binds it by roughly 0.056 eV. No negative state was found to be stable in the gap (though the crossing (+1/−1) lies only 0.08 eV inside the conduction band).", "Counting from the valence-band top, the study from r²SCAN's energies, in the same gap, has (+1/0) shallow, about 0.056 eV from the conduction-band bottom by a hydrogen-like model.", "At a charge of +1, it has 4 B at 1.67 Å, where C had 4 B at 1.67 Å.", "These further numbers aren't settled. Another state at a charge of 0 isn't counted, since a carrier has a wide orbital, which in so small a cell gains too much by exchange with itself. If it is counted, then by HSE06's own states, at +1, 0 and −1, (+1/0) lies 0.03 eV inside the conduction band. The energy of so spread an electron depends on the cell. At its one k-point, the perfect crystal's lowest empty level lies 0.56 eV above the conduction-band bottom, and the electron gains up to 0.16 eV by exchange with itself.", "A shallow level's depth isn't the hybrid's own, since the model takes its mass and permittivity from the study in r²SCAN. HSE06 often makes so wide a gap too narrow, by a few tenths of an eV or, in the widest, by over 2 eV, so levels may lie further from one edge or both than is given, and one just inside the true gap may be missed."]}, "run_times": {"this_property": ["Our DFT code, r²SCAN single point (54 atoms, 24 k-points): 19 s on 4 vCPUs (AMD EPYC).", "Our DFT code, HSE06 single point with band energies (54 atoms, 45 k-points, bands at 1 k-point): 2.7 min on 16 vCPUs (AMD EPYC).", "Our DFT code, r²SCAN single point with band energies (54 atoms, 54 k-points, bands at 4 k-points): 11 s on 16 vCPUs (AMD EPYC).", "Our DFT code, r²SCAN DFPT Γ-point phonons, permittivity and Born charges with their ground state (54 atoms, 54 k-points, further k-points of its own for the field's response): 3.8 min on 16 vCPUs (AMD EPYC).", "pydefect, finite-size charge corrections, 9 runs: 2 to 3 s each on 4 vCPUs, summing to 21 s.", "Its runs, timed or not, include those on the perfect crystal, and the semilocal search for the defect's structures."]}}